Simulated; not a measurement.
{"title": "A matched pair for the selective deposition of TiO₂: Ti(NMe₂)₄, with no inhibitor, on Ru(0001) and on SiO₂", "precursor": "Ti(NMe₂)₄ [tetrakis(dimethylamido)titanium]", "series": ["Selective deposition: Ti(NMe₂)₄ [tetrakis(dimethylamido)titanium], with no inhibitor, on two surfaces. The first is each member in turn, and the second is amorphous SiO₂ with 4.1 OH per nm²", "Selective deposition: each precursor, with no inhibitor, on two surfaces. The first is bare Ru(0001), and the second is amorphous SiO₂ with 4.1 OH per nm²", "Selective deposition: Ti(NMe₂)₄ [tetrakis(dimethylamido)titanium], with no inhibitor, on two surfaces. The first is bare Ru(0001), and the second is each member in turn"], "method": "Plane-wave PAW DFT, on periodic slabs. Learned potentials quenched any glass and proposed the poses and paths, and r²SCAN+rVV10 refined the lowest, so it gives the structures, bond lengths and charges. The other functionals' energies are single points on those structures, with hybrids only where the slab has a gap. A lower pose or path may exist, and only a few sorts of first reaction were searched.", "known_errors": "Such calculations failed our test of whether they predict a measured selectivity. A kinetic rule, which we fixed beforehand, turned their energies into a call of growth on one surface, on the other, or with no selectivity. It was right for 22 of 50 published cases (44%), where always saying “no selectivity” is right for 25. Of the 25 selective cases it got 6 and had 3 backwards, and it called 9 of the other 25 selective. Where all the functionals agreed it was right for 19 of 38. On 24 further cases it got 11, as does that same guess. This tests the slabs, the energies and that rule together, and says nothing of any one energy's accuracy. The simpler comparisons of rates that are given here weren't tested themselves, and neither they nor the methods' agreement should be read as a forecast of whether or where a film grows. Each surface is one small, ideal patch, which is taken to stay as it is. A rate is that of the most reactive site that was found, however scarce, so a face with few such sites can seem as reactive as one with many. Steps, grain boundaries, dirt, later reactions, the precursor's decomposition in the gas and the growth of nuclei are left out, so a ratio of first steps' rates isn't a film's selectivity. This method's transition states missed our check against measurements: r²SCAN+rVV10 put 18 of 19, mostly of small molecules on silicon and metals, lower against the gas than experiments do, and was off by 0.38 eV on average (76% of their mean size, or 3.7 decades in a rate at 250 °C), and rev-vdW-DF2 by 0.30 eV (59%). A second check judged r²SCAN+rVV10's mean errors by pass marks that we fixed beforehand. Its measurements are mostly of small molecules, and its desorptions mostly of weakly bound ones, near 200 K. The 55 free-energy barriers to desorption from metals were 22% off, mostly too high, which passes, but is no better than guessing one value for all (rev-vdW-DF2 was 30% off, mostly too low, and misses). Without Au and Ag r²SCAN+rVV10's error is 32%, which would miss. The 31 on bare oxides and graphite were 18% off, which passes (rev-vdW-DF2 was 29% off, and misses). The 20 prefactors of desorption were 1.5 decades off, mostly too high, which only just passes, but is no better than guessing one value for all. The 16 free-energy barriers to a first reaction on metals were 26% off, mostly too low, which misses (rev-vdW-DF2 was 26% off, mostly too low, and misses). The 14 free-energy barriers to a layer's decomposition on metals were 51% off, mostly too high, which misses, and is no better than guessing one value for all (rev-vdW-DF2 was 50% off, and misses). The worst was four times too high, in a perfect layer that left its fragments no free site, and 3 more layers gave no value. The 10 chances that a precursor reacts at a collision were 4.2 decades off, too high in 8, which misses, and is no better than guessing one value for all (rev-vdW-DF2 was 4.0 decades off, too high in 8, and misses). About half of those references are our estimates from the dose that saturates a face, whereas the calculation is for its best site. The 12 chances that H₂ or CH₄ reacts at a collision with a metal were 1.6 decades off, too high in 12, which passes (rev-vdW-DF2 was 1.0 decades off, too high in 10, and passes). The 43 full layers' densities were 27% off, which misses. On metals the outcome was right for 42 of 43 molecules that react on heating, and 18 of 27 that leave whole, which misses. Another 5 of its slowest cases hadn't ended. No rate was checked for a precursor of Mo, Ru or Hf, on a native oxide, or for any precursor on a layer. The SiO₂ slab isn't in its lowest form. The values here count from the slab as it was prepared, unless they say otherwise.", "definitions": "Energies are electronic ones, in eV, with no zero-point term. A binding energy, a top and a reaction energy count from the surface and the molecule apart, and are negative where they lie lower. A reaction's top is its highest saddle, or what stands in for one, and its products may lie higher still. Its barrier is that top above the whole molecule's bound state, as it's given. No barrier was searched between that state and the gas or a path's start, so the desorption barrier is taken as the binding's size. A reaction's values are those of the site where its path was followed, and its product may lie lower at another. A table of the fastest reaction's rates takes each method's own fastest at each temperature. A star marks what is bound to the surface, and ·H a molecule or ligand that has taken up a hydrogen.", "rates": {"about": "Rates are by transition-state theory, from each named method's energies on r²SCAN+rVV10's structures, with a value for each temperature. The spread is the range of the methods' logarithms. rev-vdW-DF2 and optB88-vdW are close kin, so their agreement shows little. Gases are ideal, with their translation, rigid rotation, symmetry number and spin. Calculated vibrations are r²SCAN+rVV10's harmonic ones, of the whole molecule and of the surface's light atoms that it engages. A small imaginary one counts as real, and any under 50 cm⁻¹ is raised to that. Estimated vibrations come from a rule of ours, which turns a gas's rigid motions into soft vibrations and is fitted to calculated ones, so their prefactors are only typical ones. On 919 calculated states, most of them outside that fit, it misses the free energy's thermal part by 12% on average (about 13-fold in a rate at 280 °C), and by far more with bulky ligands, so it's shifted to match a like calculated state where there is one. Every site is taken to cover 0.2 nm², to match the calculated one, to ignore its neighbours and to trap each molecule that strikes it while it's empty. Desorption follows from that by detailed balance. “At once” marks a constant over kT/h, about 10¹³ s⁻¹, where this theory fails and no spread is given. A reaction's rate is how fast an unreacted site is converted for good, if that were its only reaction. A product can fall back until its by-product leaves, or until a further step uses it up, which is assumed to take a second. Only the time that a site spends unreacted is counted, so a rate can exceed that step's. An H atom that splits off an arriving molecule on a metal is assumed not to return. The rate includes the wait for a molecule, so it can't exceed the collisions, and methods that all reach that limit may still differ on the barrier. Tunnelling, other conformers and a weakly bound molecule's free gliding are left out, so the spread isn't the whole error. These are single steps on an ideal face, and not rates of growth.", "celsius": [150, 250, 350], "pressures_Pa": {"precursor": 10}}, "surfaces": {"Ru(0001)": {"is": "bare Ru(0001)", "work_function_eV": {"r²SCAN+rVV10": 5.15}}, "SiO₂": {"is": "amorphous SiO₂ with 4.1 OH per nm²", "note": "This is one patch of 1.5 nm² of one glass, whose sites differ from each other and from other patches'. It has strained small rings, and hollows about 5 Å deep.", "slab's_band_edges_from_the_vacuum_eV": {"r²SCAN+rVV10": {"highest_filled": -8.15, "lowest_empty": -1.93}, "HSE06-D3(BJ)": {"highest_filled": -9.09, "lowest_empty": -1.75}}}}, "precursor_on_the_clean_surfaces": {"Ru(0001)": {"cell": "1.01 nm², 64 atoms before the gas, 3×3 k-points and 510 eV", "doubts": ["Some of these results are doubtful; see the notes after them."], "whole_molecule": {"held_by": "3 bonds between its Ti and the face's Ru and 3 bonds between its N and the face's Ru", "shortest_distances_Å": {"its Ti to the face's Ru": 2.76, "its N to the face's Ru": 2.16}, "its_most_stretched_bond": "Ti–N, by 8%", "bader_charge_of_the_bound_molecule_e": -0.11, "binding_energy_eV": {"r²SCAN+rVV10": -3.74, "rev-vdW-DF2": -3.02, "optB88-vdW": -2.98, "spread": "0.76 eV (20%)"}, "vibrations": "calculated", "desorption": {"log10_rate_constant_per_second": {"r²SCAN+rVV10": [-20.6, -12.1, -6.3], "rev-vdW-DF2": [-12.0, -5.1, -0.5], "optB88-vdW": [-11.5, -4.8, -0.2], "spread": [9.1, 7.3, 6.1]}}}, "fastest_reaction_by_r²SCAN+rVV10_at_250_C": {"equation": "Ti(NMe₂)₄ → C₈H₂₃N₄Ti* + H*, by C–H scission", "doubts": ["Some of these results are doubtful; see the notes after them."], "sort": "scission of one of its C–H bonds", "lengths_at_its_top_Å": {"C–H, parting": 1.52}, "bader_charge_of_the_gas's_atoms_at_its_end_e": -0.6, "barrier_eV": {"r²SCAN+rVV10": 0.39, "rev-vdW-DF2": 0.37, "optB88-vdW": 0.45, "spread": "0.08 eV (21%)"}, "top_eV": {"r²SCAN+rVV10": -3.35, "rev-vdW-DF2": -2.65, "optB88-vdW": -2.53, "spread": "0.82 eV (24%)"}, "reaction_energy_eV": {"r²SCAN+rVV10": -4.35, "rev-vdW-DF2": -3.58, "optB88-vdW": -3.42, "spread": "0.93 eV (21%)"}, "vibrations": "calculated", "notes_on_the_results": {"doubts": ["On its path the molecule comes near its periodic image, so the values include that contact."]}}, "other_reactions": [{"equation": "Ti(NMe₂)₄ → Ti(NMe₂)₃* + NMe₂*", "no_result": "DFT followed it, but its top, its product or its rate was unsound, so its values are left out. As calculated it wasn't clearly faster than those that are given, though it might be."}], "notes_on_the_results": {"doubts": ["The bound molecule comes within 3.0 Å of its periodic image, so its energy includes that contact."]}}, "SiO₂": {"cell": "1.45 nm², 101 atoms before the gas, 1×1 k-points and 540 eV", "whole_molecule": {"held_by": "2 hydrogen bonds between its N and the face's H", "shortest_distances_Å": {"its N to the face's H": 1.61}, "bader_charge_of_the_bound_molecule_e": 0.18, "binding_energy_eV": {"r²SCAN+rVV10": -1.29, "rev-vdW-DF2": -1.15, "optB88-vdW": -1.47, "HSE06-D3(BJ)": -1.28, "ωB97M-V": -1.2, "spread": "0.32 eV (25%)"}, "vibrations": "calculated", "desorption": {"log10_rate_constant_per_second": {"r²SCAN+rVV10": [5.9, 8.7, 10.6], "rev-vdW-DF2": [7.6, 10.0, 11.7], "optB88-vdW": [3.8, 7.0, 9.1], "HSE06-D3(BJ)": [6.0, 8.8, 10.6], "ωB97M-V": [7.1, 9.6, 11.3], "spread": [3.8, 3.0, 2.6]}}}, "fastest_reaction_by_r²SCAN+rVV10_at_250_C": {"equation": "O–H* + Ti(NMe₂)₄ → O–Ti(NMe₂)₃* + HNMe₂", "doubts": ["Some of these results are doubtful; see the notes after them."], "sort": "exchange of its NMe₂ with the face's O–H", "lengths_at_its_top_Å": {"O–H, parting": 1.6, "H–N, forming": 1.05, "Ti–O, forming": 2.54}, "barrier_eV": "Its top lies below the bound state that is given.", "top_eV": {"r²SCAN+rVV10": -1.36, "rev-vdW-DF2": -1.2, "optB88-vdW": -1.65, "HSE06-D3(BJ)": -1.33, "ωB97M-V": -1.34, "spread": "0.45 eV (33%)"}, "reaction_energy_with_the_by_product_in_the_gas_eV": {"r²SCAN+rVV10": -1.5, "rev-vdW-DF2": -1.35, "optB88-vdW": -1.66, "HSE06-D3(BJ)": -1.55, "ωB97M-V": -1.51, "spread": "0.31 eV (21%)"}, "desorption_barrier_of_the_by_product_eV": {"r²SCAN+rVV10": 0.34, "rev-vdW-DF2": 0.29, "optB88-vdW": 0.35, "HSE06-D3(BJ)": 0.24, "ωB97M-V": 0.24, "spread": "0.11 eV (32%)"}, "vibrations": "calculated and estimated", "notes_on_the_results": {"doubts": ["Its top has no imaginary vibration among the atoms that were moved, so it's very flat, or needs more of the face to move.", "One of its bonds parts where no saddle was located, so its saddle is that of another stage.", "Its saddle is very loose, or another motion's."]}}}}, "comparison": {"about": "These are calculated steps on ideal slabs, and no forecast of whether or where a film grows, even where the methods agree. A rule that we built on such steps called 22 of 50 published cases of selective deposition rightly (44%), where always saying “no selectivity” gets 25. What follows comes from the same states as the rates above. The precursor's uptake is how often an empty site gains it for at least a second. Where the bound molecule stays that long, every collision is assumed to count, less any that a calculated saddle before that state turns back. Otherwise it's the collisions times the chance of its likeliest reaction that leaves its central atom there. It has a range where a product can fall back or carry that atom off, or where the whole molecule, if it ignored its neighbours, would fill most sites but leaves within a second, as the further step that uses that state up takes a second or no time. Where r²SCAN+rVV10 has a by-product leave within that second, its calculated exit is the further step, and gives no range.", "log10_of_the_precursor's_uptake_on_Ru(0001)_over_that_on_SiO₂": {"r²SCAN+rVV10": [0.0, 0.0, 0.6], "rev-vdW-DF2": [0.0, 0.4, 1.8], "optB88-vdW": [0.0, 0.0, 0.0], "spread": [0.0, 0.4, 1.8]}, "at_250_C": "By r²SCAN+rVV10, on Ru(0001) the precursor binds by 3.7 eV and stays, and is assumed to be taken up at every collision, which is an upper limit, as any barrier on its way in is left out. On SiO₂ the precursor is taken up by reacting (O–H* + Ti(NMe₂)₄ → O–Ti(NMe₂)₃* + HNMe₂), at about 10^4 s⁻¹. On SiO₂ part of that reaction's way has no calculated top, so the rate may be too high. Its calculated uptake is within tenfold on the two by all 3 methods. It's over 1 s⁻¹ on both by all 3 methods."}, "run_times": {"about": "Measured hours of all the calculations that this pair draws on, most of which other records share. A card is a GPU.", "programs": ["dft", "dft", "PET-MAD-S 1.6.0", "simple-dftd3 1.7"], "r²SCAN+rVV10": {"core_hours": 551.27}, "rev-vdW-DF2": {"core_hours": 15.98}, "optB88-vdW": {"core_hours": 20.68}, "HSE06-D3(BJ)": {"core_hours": 1.98, "card_hours": 0.03}, "ωB97M-V": {"core_hours": 4.66, "card_hours": 0.06}, "searches, and other runs": {"core_hours": 81.94, "card_hours": 0.06}}}